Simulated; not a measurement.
{"formula": "Ti4Mo2Au3C3", "space_group": "C2/c", "property": "Bader charges", "method": {"name": "r²SCAN, with Bader's analysis of the density", "program": "our DFT code", "known_error": "In our tests on over 100 crystals, our DFT code's and VASP's mean charges of an element differed by 0.01 e in the median, and by about 0.3 e at most, in perchlorates, where our DFT code's match a calculation with all the electrons."}, "notes": ["A Bader charge is not an oxidation state: in a salt it's usually smaller, and in an alloy it also counts how the atoms share the space.", "Our own script averages the atoms' charges, and gives any maximum of the density on a bond between two like atoms of a non-metal or metalloid to those atoms.", "Electrons between the atoms, as in an electride, count as an atom's unless the density has a maximum there.", "The values leave out spin–orbit coupling."], "structure": {"cell": {"a": 9.171, "b": 5.32, "c": 13.891, "beta": 102.52}, "sites": [["Ti", "8f", 0.1121, 0.0796, 0.0879], ["Ti", "8f", 0.2196, 0.0859, 0.412], ["Mo", "8f", 0.0606, 0.4146, 0.922], ["Au", "4e", 0, 0.9041, 0.25], ["Au", "8f", 0.161, 0.4203, 0.2488], ["C", "4c", 0.25, 0.25, 0], ["C", "8f", 0.0851, 0.244, 0.5]], "relaxed_in": "r²SCAN", "starting_structure": "a calculated one from the Open Quantum Materials Database"}, "values": {"mean_charges_e": {"Ti": 1.6, "Mo": 1.03, "Au": -1.0, "C": -1.82}, "mean_basin_volumes_Å3": {"Ti": 9.2, "Mo": 13.7, "Au": 22.4, "C": 11.4}}, "ground_state": {"method": "r²SCAN", "program": "our DFT code", "energy_above_hull_meV_per_atom": 71, "magnetic_order": "none"}, "run_times": {"this_property": ["Our DFT code, r²SCAN single point with Bader charges (24 atoms, 300 k-points): 52 s on 16 vCPUs (Intel Xeon)."]}}